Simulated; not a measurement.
{"formula": "KAg2NbSe4", "space_group": "Ama2", "property": "relaxed structure and formation energy", "method": {"name": "r²SCAN+rVV10", "program": "dft", "known_error": "On compounds with a large volume per atom in our tests, it missed measured formation enthalpies by 0.06 eV per atom and volumes by 1.7% on average. Its competing phases and elements may have used any of our builds. Put on one zero, their energies agreed within 0.13 meV per atom in nine of ten, but about one magnetic run in fifty ended in another state."}, "notes": ["The hull is built from a list of measured and predicted phases of these elements, in the same method. Most of those were relaxed by a learned potential and then loosely by DFT, which in a few left the potential's cell as it was.", "In our tests the cohesive energies of 22 transition metals missed by 0.4 eV per atom on average, and a compound carries its elements' errors in proportion.", "A label such as Ag1 counts that element's sites, in the structure's order.", "The formation energy is relative to bcc K, fcc Ag, bcc Nb and trigonal Se.", "Our list of phases has no other structure of this formula, so none was compared.", "r²SCAN+rVV10 puts Cu's and Ag's filled d levels too high, so such a compound's gap is typically 0.6 to 1.1 eV too narrow, and can close."], "caution": "Some of these results are doubtful; see the notes after them.", "values": {"formation_energy_eV_per_atom": -0.734, "energy_above_hull_meV_per_atom": 21, "cohesive_energy_eV_per_atom": 3.84, "band_gap_eV": 1.59, "gap_is_direct": false, "least_direct_gap_eV": 1.6, "density_g_per_cm3": 4.75, "volume_Å3_per_atom": 28.99, "magnetic_order": "none", "dimensions_of_bonding": 3, "is_polar": true, "nearest_neighbours_Å": {"Nb–Se": 2.41, "Ag–Se": 2.59, "K–Se": 3.5}, "neighbours": {"K": "9 Se at 3.50 to 4.01 Å [2 more Se at 4.33 Å]", "Ag1 and Ag2": "4 Se at 2.59 to 2.65 Å and 2 Nb at 3.01 to 3.02 Å [AgSe₄, with angles of 97 to 133°]", "Nb": "4 Se (1 at 2.41, 2 at 2.45 and 1 at 2.48 Å) and 4 Ag (2 at 3.01 and 2 at 3.02 Å) [NbSe₄ tetrahedron, angles 105 to 112°]", "Se1": "1 Nb at 2.41 Å, 1 Ag at 2.60 Å (Nb–Se–Ag 74°) and 4 K (1 at 3.50, 1 at 3.61 and 2 at 4.01 Å)", "Se2": "1 Nb at 2.48 Å, 3 Ag (1 at 2.62 and 2 at 2.65 Å) and 1 K at 3.83 Å", "Se3": "1 Nb at 2.45 Å, 2 Ag at 2.59 and 2.61 Å and 2 K at 3.55 and 3.99 Å"}, "shortest_distances_of_other_pairs_Å": {"Ag–Ag": 3.94}, "lowest_mixture_of_other_formulas": [{"formula": "K3Ag3Nb2Se8", "space_group": "C2/c", "share_of_atoms": 0.667, "formation_energy_eV_per_atom": -0.904, "structure_is_by_analogy": true}, {"formula": "Ag2Se", "space_group": "P2_12_12_1", "share_of_atoms": 0.188, "formation_energy_eV_per_atom": -0.125, "structure_is_from": "the Materials Project"}, {"formula": "NbSe3", "space_group": "P2_1/m", "share_of_atoms": 0.083, "formation_energy_eV_per_atom": -0.801, "structure_is_from": "the Materials Project"}, {"formula": "NbSe2", "space_group": "P6_3/mmc", "share_of_atoms": 0.062, "formation_energy_eV_per_atom": -1.009, "structure_is_from": "the Materials Project"}], "energy_above_that_mixture_meV_per_atom": 21}, "structure": {"cell": {"a": 7.883, "b": 19.552, "c": 6.019}, "sites": [["K", "4b", 0.25, 0.1833, 0], ["Ag", "4a", 0, 0, 0.2817], ["Ag", "4b", 0.25, 0.3809, 0.2277], ["Nb", "4b", 0.25, 0.3839, 0.7269], ["Se", "4b", 0.25, 0.2802, 0.5107], ["Se", "4b", 0.25, 0.4875, 0.4903], ["Se", "8c", -0.0076, 0.3786, 0.9548]], "relaxed_in": "r²SCAN+rVV10", "before_relaxation": {"source": "a calculated one from the Materials Project", "space_group": "Ama2", "cell": {"a": 8.324, "b": 19.964, "c": 6.139}, "sites": [["K", "4b", 0.25, 0.182, 0], ["Ag", "4a", 0, 0, 0.2695], ["Ag", "4b", 0.25, 0.3854, 0.2337], ["Nb", "4b", 0.25, 0.3873, 0.7338], ["Se", "4b", 0.25, 0.2856, 0.5171], ["Se", "4b", 0.25, 0.4901, 0.5004], ["Se", "8c", 0.0039, 0.3814, 0.9583]]}}, "notes_on_the_results": {"notes": ["DFT reaches this structure both by itself and after a learned potential has taken the relaxation's first steps. Its relaxation looked for no distortion of lower symmetry, except any that an order of spins or orbitals brings. A separate calculation of its harmonic phonons, in the same method, gave an imaginary mode. That may mean that the crystal would distort at 0 K. These values are for the structure as given.", "Through its 4 Se, Ag1 shares edges with 2 Nb, and corners with 6 Ag (Ag–Se–Ag 96 to 118°). Through its 4 Se, Ag2 shares edges with 2 Nb, and corners with 4 Ag (Ag–Se–Ag 103 to 118°). Through its 4 Se, Nb shares edges with 4 Ag. That count leaves out K.", "No moments survive from a start with parallel spins.", "The band gap is indirect, from the zone-boundary point k = (0, 0.5, 0.5) to a point near k = (0, 0, 0.44). At their nearest, the two edges' k-points lie 0.17 Å⁻¹ apart. The least direct gap lies at the zone-boundary point k = (0, 0.5, 0.5). Here k is in the reciprocal axes of the conventional cell."]}, "run_times": {"relaxation_and_ground_state": ["r²SCAN+rVV10 single point, 2 runs (16 atoms, 24 k-points, spin-polarised): 43 to 48 s each on 4 vCPUs (AMD EPYC).", "r²SCAN+rVV10 single point (16 atoms, 96 k-points): 17 s on 16 vCPUs (AMD EPYC).", "r²SCAN+rVV10 relaxation, 2 runs (16 atoms): 17 s (20 k-points, 6 steps) and 22 s (24 k-points, 8 steps) on 16 vCPUs (AMD EPYC).", "r²SCAN+rVV10 single point with band energies, 2 runs (16 atoms, 24 k-points): 20 s (bands at 35 k-points) and 25 s (bands at 50 k-points) on 16 vCPUs (AMD EPYC).", "Together these used 33 vCPU-minutes."]}}